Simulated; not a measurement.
{"formula": "CuCdPdO4", "space_group": "Imma", "property": "altermagnetism and spin splitting", "method": {"name": "r²SCAN+U (U = 3 eV on Cu)", "program": "dft", "known_error": "Its classing of a given order agreed with a second analysis for all 137 antiferromagnets in our tests, so it is as sure as the calculated order and structure."}, "notes": ["These values belong to the calculated collinear order, which may well not be the real one, and another order would have others.", "In the calculated order, spins are opposed in half of the Cu–Cu pairs at 2.90 Å. The real crystal's pattern can be another.", "The remaining notes are on the crystal's structure and ground state.", "In our tests on ten oxides and oxychlorides of divalent Cu, the gap in r²SCAN with a U missed measured ones by 0.4 eV on average, and was from 1.0 too narrow to 0.4 too wide.", "r²SCAN+U can choose the wrong magnetic order, or give one to a crystal that really has none.", "Where Cu is beyond divalent, the gap and the moments can be false: r²SCAN with a U gave both to LaCuO₃, whose films are paramagnetic metals (Wang et al., arXiv:2504.07369, 2025)."], "values": {"is_altermagnet": false, "largest_spin_moment_within_a_sphere_μB": 0.68, "best_other_order_less_best_altermagnet_meV_per_magnetic_atom": -10}, "structure": {"cell": {"a": 5.793, "b": 6.117, "c": 9.525}, "sites": [["Cu", "4c", 0.25, 0.25, 0.25], ["Cd", "4e", 0, 0.25, 0.6584], ["Pd", "4a", 0, 0, 0], ["O", "8h", 0, 0.0377, 0.2099], ["O", "8i", 0.2242, 0.25, 0.9962]], "relaxed_in": "r²SCAN+U (U = 3 eV on Cu)", "starting_structure": "a calculated one from the Alexandria database"}, "ground_state": {"method": "r²SCAN+U", "program": "dft", "energy_above_hull_meV_per_atom": 14, "magnetic_order": "antiferromagnetic"}, "notes_on_the_results": {"notes": ["It isn't an altermagnet, since a translation takes one spin's atoms to the other's, which makes the two spins' bands the same at every k-point. Of the orders that were searched, the best altermagnet lies 10 meV per Cu higher. That compares the best order of each sort on the structure and k-points of the search's rougher runs, and so leaves out what each gains by relaxing."]}}